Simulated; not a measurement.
{"formula": "HfZrTiNi2Pd2As4", "space_group": "Pm", "property": "electric field gradients and quadrupole couplings", "method": {"name": "r²SCAN", "program": "our DFT code", "known_error": "In our tests on 74 crystals, 83 quadrupole couplings of various elements lay typically 10% from the measured ones, and within 25% four times in five, though small ones can be far off."}, "notes": ["The gradients are for atoms at rest. Vzz is the tensor's principal value of largest size. A coupling is the size of eQVzz/h, for the isotope's tabulated quadrupole moment Q (Stone, IAEA, INDC(NDS)-0833, 2021). A site's number counts its element's sites in the structure's order.", "Spin–orbit coupling is left out, which can move the gradients at and beside Hf. In our tests it moved some heavy elements' by next to nothing, and Bi's in Bi₂Se₃ by over half."], "caution": "Some of these results are doubtful; see the notes after them.", "values": {"sites": {"Hf": {"Vzz_1e21_V_per_m2": 11.8, "asymmetry": 0.71, "isotope": "177Hf", "quadrupole_coupling_size_MHz": 961, "highest_NQR_line_MHz": 195}, "Zr": {"Vzz_1e21_V_per_m2": -3.97, "asymmetry": 0.37, "isotope": "91Zr", "quadrupole_coupling_size_MHz": 16.9, "highest_NQR_line_MHz": 4.94}, "Ti": {"Vzz_1e21_V_per_m2": -1.43, "asymmetry": 0.01, "isotope": "49Ti", "quadrupole_coupling_size_MHz": 8.51, "highest_NQR_line_MHz": 1.82}, "Ni1": {"Vzz_1e21_V_per_m2": 3.19, "asymmetry": 0.04, "isotope": "61Ni", "quadrupole_coupling_size_MHz": 12.5, "highest_NQR_line_MHz": 6.25}, "Ni2": {"Vzz_1e21_V_per_m2": -1.88, "asymmetry": 0.48, "isotope": "61Ni", "quadrupole_coupling_size_MHz": 7.38, "highest_NQR_line_MHz": 3.83}, "Pd1": {"Vzz_1e21_V_per_m2": null}, "Pd2": {"Vzz_1e21_V_per_m2": null}, "As1": {"Vzz_1e21_V_per_m2": 6.73, "asymmetry": 0.58, "Vzz_axis": "at 24° to its shortest bond (to Ni)", "isotope": "75As", "quadrupole_coupling_size_MHz": 50.6, "highest_NQR_line_MHz": 26.7}, "As2": {"Vzz_1e21_V_per_m2": 11.1, "asymmetry": 0.12, "Vzz_axis": "towards a neighbouring Pd", "isotope": "75As", "quadrupole_coupling_size_MHz": 83.7, "highest_NQR_line_MHz": 41.9}, "As3": {"Vzz_1e21_V_per_m2": -13.3, "asymmetry": 0.55, "Vzz_axis": "towards a neighbouring Zr", "isotope": "75As", "quadrupole_coupling_size_MHz": 99.8, "highest_NQR_line_MHz": 52.4}, "As4": {"Vzz_1e21_V_per_m2": -5.1, "asymmetry": 0.44, "Vzz_axis": "along b", "isotope": "75As", "quadrupole_coupling_size_MHz": 38.3, "highest_NQR_line_MHz": 19.8}}}, "structure": {"cell": {"a": 6.522, "b": 3.825, "c": 7.334, "beta": 91.05}, "sites": [["Hf", "1a", 0, 0, 0], ["Zr", "1b", 0.445, 0.5, 0.5144], ["Ti", "1b", 0.9316, 0.5, 0.3833], ["Ni", "1a", 0.0906, 0, 0.6354], ["Ni", "1b", 0.8506, 0.5, 0.7449], ["Pd", "1a", 0.6276, 0, 0.2533], ["Pd", "1b", 0.3229, 0.5, 0.1283], ["As", "1a", 0.2045, 0, 0.3331], ["As", "1a", 0.7288, 0, 0.5928], ["As", "1b", 0.2201, 0.5, 0.8029], ["As", "1b", 0.7196, 0.5, 0.0515]], "relaxed_in": "r²SCAN", "starting_structure": "a calculated one from the Open Quantum Materials Database"}, "ground_state": {"method": "r²SCAN", "program": "our DFT code", "energy_above_hull_meV_per_atom": 16, "magnetic_order": "none"}, "notes_on_the_results": {"notes": ["In 10²¹ V/m², Vzz comes out as +2.8 (asymmetry 0.10) at Pd1 and −3.99 (asymmetry 0.52) at Pd2. That isn't given as a value, since it's what is left of large parts that cancel, on which our codes have disagreed.", "By Löwdin's projections, As1's p orbital along the axis of Vzz holds 1.28 electrons, and the two across it 1.32 each on average; As2's p orbital along the axis of Vzz holds 1.23 electrons, and the two across it 1.33 each on average; As3's p orbital along the axis of Vzz holds 1.35 electrons, and the two across it 1.25 each on average. These counts move charge from anions to cations, so they compare only between sites with like neighbours, and to about 0.03 electron. In our tests an imbalance of under 0.2 electron followed the gradient poorly.", "The gradient at Ni1 and Ni2 is less sure than the known error says. In our repeats of gradients over 0.3 × 10²¹ V/m² that passed our other checks, our DFT code's and VASP's sizes differed by over a quarter at 17 of 48 sites of Ni and 12 of 44 of Ir, against 4% of all others.", "At Hf, Zr, Ti, Ni1 and Ni2, a coarser mesh of k-points may change the gradient by up to a quarter, or by 0.04 × 10²¹ V/m² where it is small."]}, "run_times": {"this_property": ["Our DFT code, r²SCAN single point with electric field gradients, 2 runs (11 atoms): 19 s (480 k-points) and 93 s (1,008 k-points) on 16 vCPUs.", "Our DFT code, r²SCAN single point (11 atoms, 480 k-points): 35 s on 16 vCPUs (AMD EPYC).", "Together these used 39 vCPU-minutes."]}}